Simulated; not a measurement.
{"material": "amorphous SiO₂/largely crystalline HfO₂ with an oxide layer of 50% Ge and 50% La, at 3.6×10¹⁴ cations/cm²", "family": "thinner and thicker dipole layers between amorphous silica and largely crystalline hafnia", "design": {"dopant": "La", "codopant": "Ge", "share": 50, "cations": 4}, "added_cations_1e14_per_cm2": {"Ge": 1.81, "La": 1.81}, "method": "Learned potentials made this structure. NEP89 quenched the two films, and PET-MAD relaxed them, and then, with every mass set to 25 u, melted the middle of the stack at 5000 K, held it at 3200 K for 4.5 ps, cooled it to 1400 K in 9 ps and then to 100 K, and relaxed it. r²SCAN at 500 eV (PAW, Γ point, dipole correction) then relaxed it for up to 12 steps, towards 0.12 eV/Å. Atoms tagged 0 stayed where the potentials put them, and those tagged 2 moved as one body. The undoped stacks' and crystalline oxides' values were calculated beforehand in the DFT code, with the same PAW files. A threshold shift is the vacuum step of a blank, which is the same stack with a layer of HfO₂, less this stack's. The blank's layer has as many cations as this one. What HSE06 adds to the blank is taken from a blank with eight. No cell was tested for whether bonds still join the silica to the hafnia.", "check_against_measurements": "At this dose the method failed its check. With La, Al and Y, mean shifts from the blank were 0.165 V off, where predicting no shift gives 0.166, though the three came out in the measured order. From the stack with no layer, which wasn't the check's zero, they were 0.05 V off. The measured values were interpolated or scaled from other doses, and the other elements and quantities are unchecked at this one. No measured shift was compared for Ge. Measured with La alone, in other stacks: −55 mV for each 10¹⁴/cm² (Suarez-Segovia et al., IEEE Electron Device Letters), and −0.35 V from a cap of unknown dose (Sato et al., VLSI Symposium 2008).", "limits": "There is no silicon channel, gate metal or fixed charge, and the layer was put at the interface by hand. The potentials have no explicit long-range electrostatics. PET-MAD's energies favour large dipoles more than r²SCAN's do, so it probably exaggerates differences between layers. The slab's free faces can set its gap. The melt's height is fixed by an assumed volume for each oxide, which the added thickness mostly repeats.", "note": "This is one small glass. Its step scatters from glass to glass by 0.6 to 1.2 V, depending on the layer, so only the mean of many is a prediction. A state's shares are as the DFT code divides it among the atoms, and another division would give other shares.", "zero_of_the_shifts": "The blank only adds HfO₂ to HfO₂, which should shift nothing, yet its vacuum step lies 0.21 ± 0.05 V from that of the stack with no layer, for an unknown cause. So the zero of these shifts is unsure by about that much, and those from the blank were mostly more negative than the measured ones.", "threshold_shift_of_all_cells_V": {"mean": -0.225, "standard_error": 0.069, "cells": 127, "mean_from_the_stack_with_no_layer": -0.007}, "r2SCAN": {"vacuum_step_hafnia_less_silica_eV": -0.97, "slab_gap_eV": 3.531, "highest_filled_state_shares": {"O": 0.95, "Si": 0.0, "Hf": 0.05, "Ge": 0.0, "La": 0.0}, "lowest_empty_state_shares": {"O": 0.49, "Si": 0.03, "Hf": 0.23, "Ge": 0.15, "La": 0.1}, "threshold_shift_V": 0.31, "largest_force_left_eV_per_angstrom": 0.343, "dopants": {"Ge": {"effective_coordination_number": 3.84, "oxygen_bond_angstrom": 1.758, "share_of_its_oxygens_on_Si": 0.29, "share_of_its_oxygens_on_Hf": 0.43}, "La": {"effective_coordination_number": 4.75, "oxygen_bond_angstrom": 2.413, "share_of_its_oxygens_on_Si": 0.6, "share_of_its_oxygens_on_Hf": 0.6}}, "Si_O_Si_bridges": 42, "oxygens_on_one_Si": 12, "O_O_bonds": 0}, "structure_from_the_learned_potentials": {"cell_angstrom": [10.5, 10.5, 28.0], "elements": "O O Si O O Si O O O O Si Si O Si O O Si Si Si O Si O O O Si Si O O O O Si Si O O O O Si O O O O O Si O Si Si O Si O O O O Si O O O O O O O O Si O Si Si Si O O Si O O O O O Hf O O O O O O Hf Hf Hf Hf O Hf Hf O O O O O O O Hf O Hf O O O O O O Hf O Hf Hf O O Hf O Hf O O O O O Hf Hf Hf O O Hf O O O Hf O O O Hf Hf O O Hf O O O O Hf Hf O O O O O O O Ge O La Ge O La", "tags": "10011100110111100111001010010100011010000001010000110001011001111111010121122121211112211111222221211221122211222122111111112222111221221211222211111111111", "positions_angstrom": [[10.248, 5.275, 11.29], [4.109, 6.675, 7.479], [1.584, 4.051, 8.002], [8.919, 8.987, 12.602], [7.436, 5.559, 11.07], [1.196, 4.47, 11.21], [2.352, 7.379, 5.726], [8.678, 5.124, 7.619], [4.206, 1.587, 10.366], [8.782, 3.412, 9.686], [1.629, 8.667, 6.446], [8.769, 5.211, 12.006], [2.048, 7.567, 13.375], [2.082, 9.195, 9.483], [6.573, 8.134, 12.256], [1.655, 8.47, 8.072], [7.398, 9.168, 8.535], [2.749, 6.108, 13.262], [7.624, 9.369, 11.71], [5.134, 4.035, 11.093], [3.836, 0.393, 6.304], [2.869, 3.189, 7.534], [2.728, 5.083, 14.455], [0.127, 3.354, 7.838], [5.402, 6.431, 17.788], [7.943, 5.652, 6.255], [7.91, 9.407, 5.435], [1.581, 8.642, 10.947], [6.96, 10.434, 7.615], [4.503, 6.561, 13.371], [5.672, 6.67, 7.898], [6.789, 10.482, 5.994], [5.194, 10.15, 5.754], [1.867, 0.35, 9.472], [4.984, 6.602, 10.87], [5.534, 3.272, 6.66], [2.347, 8.851, 12.388], [0.074, 8.82, 5.958], [6.182, 8.06, 8.594], [6.534, 6.389, 6.567], [7.602, 4.289, 5.383], [2.514, 9.981, 6.052], [3.943, 3.288, 6.304], [3.719, 9.378, 9.64], [9.007, 8.393, 6.161], [5.071, 7.614, 12.089], [3.984, 0.674, 7.909], [2.973, 6.073, 6.473], [8.116, 2.613, 7.286], [3.692, 1.853, 5.55], [1.174, 3.159, 12.181], [1.657, 4.267, 9.651], [9.042, 3.619, 8.133], [3.614, 4.779, 5.65], [7.008, 1.477, 5.35], [6.721, 7.156, 14.885], [8.846, 6.849, 5.608], [2.362, 5.481, 11.842], [8.525, 3.577, 12.243], [8.65, 8.45, 7.759], [5.913, 5.393, 8.867], [3.527, 0.512, 9.41], [9.229, 1.275, 11.251], [8.303, 2.533, 10.953], [5.265, 2.405, 11.303], [5.93, 5.319, 10.485], [8.764, 6.171, 13.309], [6.753, 2.168, 10.715], [7.038, 2.917, 6.12], [7.763, 9.424, 10.094], [1.665, 5.462, 7.224], [4.934, 1.975, 12.836], [0.455, 5.967, 22.644], [9.418, 4.107, 16.893], [2.762, 4.196, 18.394], [8.095, 7.708, 20.635], [5.375, 0.713, 20.83], [1.828, 5.979, 18.19], [8.139, 2.456, 22.59], [4.783, 6.074, 16.328], [0.45, 2.467, 22.649], [4.747, 9.59, 17.178], [2.417, 10.228, 15.337], [10.045, 9.369, 17.066], [6.024, 0.268, 14.066], [0.448, 9.469, 22.65], [6.847, 4.207, 22.217], [8.023, 7.465, 18.482], [9.325, 2.447, 18.923], [7.502, 9.719, 14.812], [6.044, 7.954, 17.701], [6.771, 5.756, 18.327], [8.095, 4.205, 20.632], [8.139, 9.453, 22.596], [5.374, 4.212, 20.827], [1.597, 7.718, 22.221], [0.124, 0.715, 20.833], [5.225, 2.298, 17.469], [2.845, 7.724, 20.634], [4.114, 2.695, 19.036], [6.812, 3.726, 16.769], [8.095, 0.704, 20.637], [5.374, 7.716, 20.829], [9.189, 5.963, 18.99], [8.399, 7.949, 14.328], [0.122, 7.717, 20.834], [4.259, 2.463, 21.116], [6.846, 7.708, 22.22], [2.96, 8.656, 16.651], [8.68, 9.398, 18.824], [1.595, 0.717, 22.224], [8.144, 5.952, 22.59], [9.51, 2.462, 21.119], [6.089, 4.368, 14.227], [5.698, 2.461, 22.644], [2.89, 9.469, 22.595], [1.38, 2.938, 17.966], [2.027, 10.202, 13.231], [8.145, 4.144, 18.427], [10.429, 2.478, 16.807], [2.42, 7.816, 18.531], [8.722, 2.486, 14.778], [6.251, 0.39, 17.596], [7.941, 0.895, 18.618], [2.846, 4.215, 20.631], [2.896, 5.968, 22.585], [2.893, 2.47, 22.593], [9.512, 5.961, 21.118], [4.01, 9.242, 18.956], [8.879, 7.814, 16.561], [4.245, 6.126, 18.864], [9.508, 9.464, 21.122], [6.844, 0.708, 22.222], [0.845, 8.953, 18.42], [5.702, 5.961, 22.641], [4.262, 5.964, 21.113], [4.476, 9.794, 14.827], [0.124, 4.212, 20.833], [6.788, 2.54, 18.847], [9.333, 0.756, 17.056], [1.6, 4.215, 22.219], [4.258, 9.465, 21.12], [5.697, 9.46, 22.648], [2.845, 0.722, 20.638], [3.72, 0.835, 16.687], [6.806, 0.129, 12.263], [3.975, 8.772, 12.156], [3.868, 3.65, 16.702], [1.36, 1.678, 15.288], [5.568, 5.938, 14.786], [5.922, 1.92, 15.264], [10.381, 1.47, 13.11], [7.195, 3.206, 15.144], [0.552, 9.501, 15.414], [3.415, 2.951, 14.549]]}, "structure_after_r2SCAN": {"cell_angstrom": [10.5, 10.5, 28.0], "elements": "O O Si O O Si O O O O Si Si O Si O O Si Si Si O Si O O O Si Si O O O O Si Si O O O O Si O O O O O Si O Si Si O Si O O O O Si O O O O O O O O Si O Si Si Si O O Si O O O O O Hf O O O O O O Hf Hf Hf Hf O Hf Hf O O O O O O O Hf O Hf O O O O O O Hf O Hf Hf O O Hf O Hf O O O O O Hf Hf Hf O O Hf O O O Hf O O O Hf Hf O O Hf O O O O Hf Hf O O O O O O O Ge O La Ge O La", "tags": "10011100110111100111001010010100011010000001010000110001011001111111010121122121211112211111222221211221122211222122111111112222111221221211222211111111111", "positions_angstrom": [[10.172, 5.277, 11.22], [4.109, 6.675, 7.479], [1.584, 4.051, 8.002], [8.762, 9.16, 12.592], [7.36, 5.615, 11.035], [1.155, 4.542, 11.176], [2.352, 7.379, 5.726], [8.678, 5.124, 7.619], [4.096, 1.712, 10.264], [8.762, 3.398, 9.68], [1.629, 8.667, 6.446], [8.7, 5.259, 11.948], [1.927, 7.713, 13.354], [2.036, 9.24, 9.452], [6.498, 8.108, 12.292], [1.655, 8.47, 8.072], [7.398, 9.168, 8.535], [2.571, 6.234, 13.19], [7.453, 9.406, 11.666], [4.99, 4.123, 11.069], [3.836, 0.393, 6.304], [2.869, 3.189, 7.534], [2.434, 5.166, 14.316], [0.127, 3.354, 7.838], [4.984, 6.383, 17.564], [7.943, 5.652, 6.255], [7.91, 9.407, 5.435], [1.5, 8.673, 10.886], [6.96, 10.434, 7.615], [4.334, 6.573, 13.289], [5.672, 6.67, 7.898], [6.789, 10.482, 5.994], [5.194, 10.15, 5.754], [1.797, 0.387, 9.385], [4.929, 6.68, 10.802], [5.534, 3.272, 6.66], [2.265, 8.925, 12.308], [0.074, 8.82, 5.958], [6.182, 8.06, 8.594], [6.534, 6.389, 6.567], [7.602, 4.289, 5.383], [2.514, 9.981, 6.052], [3.943, 3.288, 6.304], [3.66, 9.454, 9.669], [9.007, 8.393, 6.161], [4.965, 7.624, 12.07], [3.984, 0.674, 7.909], [2.973, 6.073, 6.473], [8.116, 2.613, 7.286], [3.692, 1.853, 5.55], [1.266, 3.289, 12.209], [1.644, 4.281, 9.637], [9.042, 3.619, 8.133], [3.614, 4.779, 5.65], [7.008, 1.477, 5.35], [6.534, 6.969, 14.822], [8.846, 6.849, 5.608], [2.24, 5.691, 11.722], [8.413, 3.659, 12.231], [8.65, 8.45, 7.759], [5.913, 5.393, 8.867], [3.448, 0.573, 9.379], [9.035, 1.284, 11.302], [8.214, 2.606, 10.974], [5.13, 2.494, 11.247], [5.856, 5.368, 10.476], [8.712, 6.274, 13.204], [6.648, 2.287, 10.734], [7.038, 2.917, 6.12], [7.742, 9.421, 10.084], [1.665, 5.462, 7.224], [4.696, 1.992, 12.73], [-0.023, 5.944, 22.343], [8.961, 4.128, 16.591], [2.318, 4.174, 18.057], [7.618, 7.685, 20.334], [4.897, 0.69, 20.529], [1.351, 5.946, 17.878], [7.662, 2.434, 22.289], [4.425, 5.98, 16.099], [-0.028, 2.444, 22.348], [4.374, 9.518, 16.944], [2.058, 10.166, 15.197], [9.664, 9.381, 16.856], [5.652, 0.253, 13.894], [-0.03, 9.447, 22.349], [6.37, 4.185, 21.916], [7.597, 7.449, 18.222], [8.866, 2.448, 18.622], [7.149, 9.711, 14.639], [5.636, 7.898, 17.43], [6.312, 5.742, 18.208], [7.618, 4.183, 20.331], [7.662, 9.43, 22.294], [4.897, 4.19, 20.526], [1.12, 7.695, 21.92], [-0.353, 0.692, 20.532], [4.711, 2.274, 17.128], [2.367, 7.701, 20.333], [3.675, 2.696, 18.732], [6.347, 3.936, 16.424], [7.617, 0.682, 20.336], [4.897, 7.693, 20.528], [8.752, 5.95, 18.694], [8.104, 7.928, 14.242], [-0.355, 7.695, 20.533], [3.782, 2.441, 20.815], [6.368, 7.686, 21.919], [2.55, 8.569, 16.388], [8.294, 9.376, 18.561], [1.118, 0.695, 21.923], [7.667, 5.929, 22.289], [9.033, 2.439, 20.818], [5.959, 4.332, 13.866], [5.221, 2.438, 22.343], [2.413, 9.446, 22.294], [0.914, 2.934, 17.726], [1.862, 10.292, 13.087], [7.687, 4.15, 18.121], [9.962, 2.49, 16.567], [1.997, 7.746, 18.247], [8.39, 2.372, 14.644], [5.795, 0.318, 17.389], [7.492, 0.876, 18.32], [2.368, 4.193, 20.33], [2.418, 5.945, 22.284], [2.415, 2.448, 22.292], [9.035, 5.939, 20.817], [3.583, 9.183, 18.683], [8.554, 7.799, 16.352], [3.768, 6.12, 18.576], [9.031, 9.442, 20.82], [6.366, 0.685, 21.92], [0.492, 8.989, 18.161], [5.224, 5.939, 22.34], [3.785, 5.942, 20.812], [4.143, 9.76, 14.704], [-0.353, 4.19, 20.532], [6.354, 2.536, 18.419], [8.911, 0.73, 16.797], [1.122, 4.192, 21.918], [3.78, 9.442, 20.819], [5.22, 9.438, 22.347], [2.368, 0.699, 20.337], [3.261, 0.763, 16.491], [6.494, 0.101, 12.095], [3.902, 8.822, 12.125], [3.361, 3.562, 16.357], [0.882, 1.631, 15.086], [5.366, 5.764, 14.661], [5.694, 1.847, 15.125], [9.827, 0.843, 13.289], [6.886, 3.18, 14.937], [0.084, 9.531, 15.112], [2.68, 2.943, 14.019]]}, "run_times": ["melt and quench of 2 cells with the learned potential PET-MAD, 64 runs (155 atoms): 2,180 to 5,433 s each on 4 vCPUs (AMD EPYC, Intel Xeon).", "r²SCAN relaxation, 128 runs (155 atoms): 104 to 811 s each on 16 vCPUs (AMD EPYC, Intel Xeon).", "HSE06 single point, 4 runs (155 atoms): 494 to 588 s each on 16 vCPUs (AMD EPYC)."]}